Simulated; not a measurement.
{"formula": "SrLaAgSeS2", "space_group": "Cmcm", "property": "electronic permittivity and Born charges", "method": {"name": "HSE06 perturbation theory, with the ions held, on the structure from r²SCAN+rVV10", "program": "dft", "known_error": "In our tests of HSE06 on 19 crystals without moments, the electronic permittivity was typically 2% from the measured one, and at worst 35% too low."}, "notes": ["The indices and the reflectance, at normal incidence, hold well below the gap and above the vibrations, and the polarisability is by Clausius and Mossotti's relation. A single permittivity is a mean over directions, and the single index and the reflectance follow from the mean electronic permittivity. The principal indices are listed lowest first, and the birefringence is their spread.", "Tensors have x along a and y in the plane of a and b, and a Born tensor is that of the atom at its site's listed position, with a row for each direction of the field.", "The structure's stability wasn't tested in HSE06.", "The remaining notes are on the crystal's structure and ground state.", "r²SCAN+rVV10 puts Cu's and Ag's filled d levels too high, so such a compound's gap is typically 0.6 to 1.1 eV too narrow, and can close."], "caution": "Some of these results are doubtful; see the notes after them.", "structure": {"cell": {"a": 4.162, "b": 13.539, "c": 11.029}, "sites": [["Ag", "4c", 0, 0.4778, 0.25], ["Sr", "4c", 0, 0.7649, 0.25], ["La", "4a", 0, 0, 0], ["Se", "4c", 0, 0.0979, 0.25], ["S", "8f", 0, 0.3621, 0.0721]], "relaxed_in": "r²SCAN+rVV10", "starting_structure": "a calculated one from the Open Quantum Materials Database"}, "values": {"electronic_permittivity": 5.59, "refractive_index": 2.36, "principal_refractive_indices": [2.274, 2.386, 2.428], "birefringence": 0.153, "reflectance_below_the_gap": 0.164, "electronic_polarisability_Å3_per_formula_unit": 22.4, "electronic_permittivity_tensor": [[5.89, 0, 0], [0, 5.17, 0], [0, 0, 5.69]], "born_charges_e": [{"site": "Ag", "mean": 0.5, "tensor": [[0.57, 0, 0], [0, 0.59, 0], [0, 0, 0.34]]}, {"site": "Sr", "mean": 2.78, "tensor": [[2.78, 0, 0], [0, 3.28, 0], [0, 0, 2.26]]}, {"site": "La", "mean": 3.82, "tensor": [[4.51, 0, 0], [0, 2.5, -0.1], [0, -0.34, 4.44]]}, {"site": "Se", "mean": -2.29, "tensor": [[-2.17, 0, 0], [0, -2.05, 0], [0, 0, -2.65]]}, {"site": "S", "mean": -2.4, "tensor": [[-2.84, 0, 0], [0, -2.16, 0.33], [0, 0.49, -2.2]]}]}, "ground_state": {"method": "r²SCAN+rVV10", "program": "dft", "energy_above_hull_meV_per_atom": 67, "magnetic_order": "none"}, "notes_on_the_results": {"notes": ["Those differ slightly, which adds to the error of any difference between the runs, and can by itself fail a check.", "The field's k-mesh was a little too coarse. So HSE06's response is corrected by two thirds of the change that r²SCAN shows from that mesh to a converged one, since HSE06's electronic permittivity changed by about that share in our tests. Uncorrected, the mean electronic permittivity is 5.51."]}, "run_times": {"this_property": ["HSE06 single point (12 atoms, 20 k-points): 11 s on 16 vCPUs (AMD EPYC).", "HSE06 DFPT permittivity and Born charges with their ground state (12 atoms, 20 k-points): 12 min on 16 vCPUs (AMD EPYC).", "r²SCAN DFPT permittivity and Born charges with their ground state (12 atoms, 20 k-points): 5.2 min on 4 vCPUs (Intel Xeon).", "r²SCAN DFPT permittivity and Born charges with their ground state (12 atoms, 81 k-points, further k-points of its own for the field's response): 34 s on 16 vCPUs (AMD EPYC).", "Together these used 3.6 vCPU-hours."]}}